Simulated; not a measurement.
{"formula": "Ca3Sc2NpN6", "space_group": "C2/m", "property": "magnetic ground state among collinear orders", "method": {"name": "r²SCAN", "program": "dft", "known_error": "On compounds of Ce, Yb and the actinides in our tests, it told rightly whether a magnet has a net moment or is an antiferromagnet in 29 of 41, and gave moments to 30 of 43 that have no magnetic order."}, "notes": ["The moments are spins alone, and a site's is that within a sphere whose radius is about 0.4 of its atom's shortest bond.", "A label such as N1 counts that element's sites, in the structure's order.", "The values with spin–orbit coupling rest on a further run, with no atom moved and the spins started along c. All the others leave it out. A small change in an actinide's spin doesn't show that the coupling matters little.", "A partly filled 5f shell has several states in r²SCAN, and a calculation can end in one that is up to 0.1 eV per atom above the lowest, with another gap and another ranking of the magnetic orders.", "The moments on neptunium are the spins alone, without the orbital moment, which opposes the spin and is usually as large or larger. The real moments on neptunium, and their order, may be quite different, or they may vanish.", "r²SCAN puts the filled 5f levels of neptunium too high and the empty ones too low, so the real gap may be much wider than r²SCAN's.", "With spin–orbit coupling a gap in r²SCAN is usually too narrow, so it needn't be nearer the real one than the gap without."], "caution": "Some of these results are doubtful; see the notes after them.", "structure": {"cell": {"a": 5.757, "b": 9.98, "c": 5.899, "beta": 108.92}, "sites": [["Ca", "2a", 0, 0, 0], ["Ca", "4g", 0, 0.33, 0], ["Sc", "4h", 0, 0.1664, 0.5], ["Np", "2d", 0, 0.5, 0.5], ["N", "4i", 0.2512, 0, 0.711], ["N", "8j", 0.2319, 0.3394, 0.714]], "relaxed_in": "r²SCAN", "starting_structure": "a calculated one from the Alexandria database"}, "values": {"magnetic_order": "ferromagnetic", "kind_of_order_is_decided_in_this_method": false, "net_moment_μB_per_formula_unit": 1.0, "magnetisation_T": 0.073, "site_moments_μB": {"Np": 1.14, "N1": -0.06, "N2": -0.06}, "with_spin_orbit": {"sizes_of_spin_moments_μB": {"Np": 1.04}, "net_spin_moment_μB_per_formula_unit": 0.95}, "without_it_on_the_same_k_points": {"sizes_of_spin_moments_μB": {"Np": 1.14}, "net_spin_moment_μB_per_formula_unit": 1.0}, "list_of_orders": [{"order": "spins opposed in none of the Np–Np pairs at 5.76 Å, all at 5.90 Å and all at 6.78 Å", "energy_meV_per_magnetic_atom": -0.3}, {"order": "parallel spins", "energy_meV_per_magnetic_atom": 0}, {"order": "spins opposed in 1/3 of the Np–Np pairs at 5.76 Å, none at 5.90 Å and half at 6.78 Å", "energy_meV_per_magnetic_atom": 1.1}, {"order": "spins opposed in 2/3 of the Np–Np pairs at 5.76 Å, none at 5.90 Å and all at 6.78 Å", "energy_meV_per_magnetic_atom": 2.3}]}, "ground_state": {"method": "r²SCAN", "program": "dft", "energy_above_hull_meV_per_atom": 3}, "notes_on_the_results": {"notes": ["By their coarse meshes of k-points, the list's energies can be several meV off.", "The magnetic order is undecided, since the lowest states are too close to rank with confidence. One of them has opposed spins and no net moment, and the values are for another.", "No state is clearly lower than this one, of those found from eight collinear starts. The list's distances and energies, per Np, are from rougher runs with fewer k-points, on the structure relaxed from parallel spins. With the full k-points, and relaxed only where that promised a gain, the best other state lies 0.3 meV per Np lower. That is so slight that parallel spins are shown by convention. The list leaves out further states, from +2.4 up."]}}